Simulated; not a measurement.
{"material": "amorphous Hf₀.₇Nd₀.₃O₁.₃₅N₀.₃₄ on 4H-SiC", "family": "amorphous insulators on GaN and silicon carbide", "design": {"channel": "4H-SiC", "host": "Hf", "guest": "Nd", "share": 0.3, "nitrogen": 0.2}, "what": "one cell of amorphous Hf₀.₇Nd₀.₃O₁.₃₅N₀.₃₄", "formula": "Hf26Nd11N13O49", "method": "Quenched from the melt with the learned potential PET-MAD, which also gave the vibrations, and relaxed with its cell in r²SCAN (our DFT code). The gap with vibrations is from one snapshot, so its difference from the gap at rest is noisy. A gap is at Γ. It passes over one filled level for every 20 anions, and up to as many empty ones that are spread over fewer than ten atoms. The optical permittivity is from r²SCAN in VASP.", "check_against_measurements": {"summary": "Barriers for holes were compared with 18 photoemission values from three groups, mostly of simple oxides on GaN. A change of insulator within one group's values was 0.63 eV off, against 1.03 eV for predicting no change, but among the metal oxides alone it was hardly better than predicting no change. Barriers for electrons failed the same check (1.6 eV off, no better than no change), and oxynitrides, the interface's own dipole and the other properties are unchecked.", "properties": {"barrier for holes": {"bar": "missed, with an error in a change of 0.63 eV, where 0.5 was allowed and predicting no change gives 1.03", "least_change_taken_as_resolved": "0.65 eV"}}, "failed": {"barrier for electrons": "an error in a change of 1.63 eV, against a bar of 0.50 and 1.60 for predicting no change"}}, "known_limit": "Against 12 measured cases on GaN and SiC, ten of this method's conduction edges were within about 0.8 eV, as often high as low. MgO's was about 3 eV too low, and that of an oxide of Al and Ti 1.5 eV too high. So a change in the barrier for electrons between insulators was no better than predicting none. Where our DFT code holds a lanthanide's 4f shell in the core, it uses pslibrary's PAW files with an added f projector. That projector was set by agreement with VASP, so a repeat in VASP isn't wholly independent.", "caveats": ["The learned potential treated Nd as La. DFT has Nd with its 4f shell in the core, so the edges leave out any 4f levels.", "By our own rule, a cell is partly crystallised if its cations' strongest Bragg peak is over half a perfect crystal's. Glassy ones have 0.15 to 0.4 of it, and some lie between.", "The hybrid's gaps of these glasses can miss those of real films by about 2 eV either way. Silica's is 9.9 eV against a measured 8.9 (Afanas'ev and Stesmans, 2000), and MgO's barriers on GaN are 2.3 eV for holes and 0.1 for electrons, against a measured 1.2 and 2.8 (Supardan and colleagues, 2019)."], "quench_ps": 13.8, "partly_crystallised": false, "density_g_cm3": 8.464, "optical_permittivity_zz": 4.598, "gap_ev": {"r2scan": 3.524, "hse06": 4.353, "dielectric_dependent_pbe0": 4.83, "dielectric_dependent_pbe0_with_vibrations": 4.845}, "cations": {"Hf": {"anions_around": 5.808, "median_bond_angstrom": 2.116}, "Nd": {"anions_around": 7.091, "median_bond_angstrom": 2.463}}, "largest_force_left_ev_angstrom": 0.043, "structure_from_learned_potential": {"lattice_angstrom": [[11.298, 0.0, 0.0], [0.0, 11.298, 0.0], [0.0, 0.0, 11.298]], "sites_fractional": [["O", 0.8358, 0.1306, 0.2302], ["Nd", 0.2685, 0.2698, 0.5114], ["N", 0.0951, 0.9701, 0.1308], ["O", 0.3857, 0.1008, 0.3711], ["Hf", 0.6378, 0.0768, 0.6648], ["Nd", 0.2161, 0.6332, 0.5418], ["N", 0.8945, 0.8071, 0.2129], ["Hf", 0.4653, 0.4932, 0.4175], ["O", 0.1973, 0.4255, 0.3278], ["O", 0.9349, 0.6557, 0.9854], ["Hf", 0.944, 0.1752, 0.3711], ["O", 0.5758, 0.6921, 0.6974], ["O", 0.8467, 0.5617, 0.3453], ["O", 0.9234, 0.7074, 0.7245], ["N", 0.8829, 0.9518, 0.9581], ["Hf", 0.9901, 0.4686, 0.9876], ["Hf", 0.4539, 0.0944, 0.1794], ["Hf", 0.0148, 0.4829, 0.361], ["N", 0.3603, 0.6986, 0.1335], ["Hf", 0.4254, 0.3652, 0.1737], ["O", 0.0993, 0.6504, 0.357], ["O", 0.5011, 0.8564, 0.3642], ["Nd", 0.9719, 0.3528, 0.6527], ["Hf", 0.2333, 0.3763, 0.8594], ["N", 0.0717, 0.2003, 0.2527], ["O", 0.5061, 0.0179, 0.0306], ["O", 0.7998, 0.1862, 0.7067], ["O", 0.3671, 0.4903, 0.8319], ["O", 0.6399, 0.771, 0.1915], ["Nd", 0.4986, 0.3824, 0.7071], ["Nd", 0.7865, 0.6357, 0.1571], ["N", 0.9974, 0.9653, 0.6837], ["Hf", 0.4903, 0.7093, 0.2603], ["N", 0.75, 0.9417, 0.7247], ["N", 0.3042, 0.2113, 0.1708], ["N", 0.0427, 0.4879, 0.1679], ["O", 0.0735, 0.1668, 0.5102], ["O", 0.1875, 0.3193, 0.7026], ["O", 0.9385, 0.2005, 0.8721], ["Nd", 0.3569, 0.8858, 0.7402], ["Hf", 0.8868, 0.0454, 0.7941], ["Hf", 0.0738, 0.6897, 0.8255], ["Hf", 0.8782, 0.8389, 0.6176], ["O", 0.5161, 0.5218, 0.2232], ["O", 0.3371, 0.9549, 0.1808], ["N", 0.6068, 0.1057, 0.2658], ["Nd", 0.462, 0.6179, 0.9574], ["O", 0.1944, 0.9332, 0.3774], ["Hf", 0.76, 0.4438, 0.4456], ["Hf", 0.2202, 0.5967, 0.2176], ["O", 0.5171, 0.9525, 0.5779], ["O", 0.5924, 0.3973, 0.5067], ["O", 0.6427, 0.4336, 0.8555], ["O", 0.0752, 0.4834, 0.5328], ["O", 0.109, 0.3186, 0.9959], ["O", 0.4297, 0.3312, 0.349], ["O", 0.3709, 0.2505, 0.8673], ["Hf", 0.7649, 0.2916, 0.8702], ["Hf", 0.5671, 0.2129, 0.4175], ["O", 0.8823, 0.4313, 0.8404], ["O", 0.5231, 0.0136, 0.8056], ["O", 0.1997, 0.7367, 0.7162], ["Hf", 0.1976, 0.063, 0.2396], ["O", 0.377, 0.7813, 0.5514], ["O", 0.263, 0.0074, 0.5903], ["Nd", 0.7321, 0.9424, 0.3199], ["O", 0.8223, 0.3411, 0.0541], ["Hf", 0.7008, 0.2358, 0.1591], ["Nd", 0.7503, 0.5952, 0.7883], ["O", 0.342, 0.621, 0.3566], ["O", 0.7105, 0.1496, 0.9752], ["O", 0.6924, 0.1126, 0.4936], ["O", 0.4691, 0.2084, 0.5733], ["O", 0.6578, 0.6933, 0.9554], ["Nd", 0.9616, 0.1375, 0.0597], ["N", 0.9064, 0.3416, 0.431], ["Hf", 0.0398, 0.8229, 0.3174], ["O", 0.1312, 0.8117, 0.9406], ["Hf", 0.9834, 0.8386, 0.0517], ["O", 0.5752, 0.6356, 0.4251], ["O", 0.9539, 0.9921, 0.3976], ["O", 0.6059, 0.2227, 0.7808], ["O", 0.2936, 0.461, 0.101], ["O", 0.3802, 0.8069, 0.9255], ["Hf", 0.3744, 0.9462, 0.4559], ["Hf", 0.0907, 0.9906, 0.5375], ["Nd", 0.6627, 0.9013, 0.9359], ["Hf", 0.1609, 0.3344, 0.1704], ["O", 0.8002, 0.4813, 0.6105], ["Hf", 0.268, 0.8372, 0.0655], ["O", 0.6794, 0.3303, 0.3102], ["O", 0.3579, 0.4651, 0.5525], ["N", 0.5319, 0.2597, 0.0841], ["O", 0.1358, 0.7488, 0.1658], ["O", 0.0238, 0.8113, 0.5032], ["Hf", 0.57, 0.7732, 0.5457], ["O", 0.7405, 0.8201, 0.4996], ["Hf", 0.5123, 0.1611, 0.9203], ["N", 0.1139, 0.5226, 0.8672]]}, "structure_after_r2scan": {"lattice_angstrom": [[11.151, 0.114, -0.173], [0.114, 10.988, -0.136], [-0.173, -0.136, 11.523]], "sites_fractional": [["O", 0.8447, 0.1369, 0.2251], ["Nd", 0.2317, 0.3, 0.5096], ["N", 0.0924, 0.9632, 0.1444], ["O", 0.3855, 0.0933, 0.369], ["Hf", 0.6438, 0.0608, 0.6766], ["Nd", 0.2051, 0.6434, 0.5331], ["N", 0.8817, 0.8128, 0.2181], ["Hf", 0.4581, 0.4987, 0.4337], ["O", 0.2084, 0.4283, 0.334], ["O", 0.906, 0.643, 0.0062], ["Hf", 0.949, 0.1744, 0.3725], ["O", 0.5689, 0.6982, 0.6949], ["O", 0.8516, 0.5704, 0.3378], ["O", 0.9295, 0.6917, 0.7283], ["N", 0.8834, 0.9546, 0.9674], ["Hf", 0.9845, 0.4641, 0.9998], ["Hf", 0.4558, 0.0938, 0.1795], ["Hf", 0.0121, 0.4764, 0.3505], ["N", 0.3382, 0.6918, 0.1108], ["Hf", 0.4888, 0.4141, 0.1765], ["O", 0.1021, 0.6481, 0.3533], ["O", 0.5179, 0.8523, 0.3775], ["Nd", 0.9563, 0.3542, 0.6432], ["Hf", 0.224, 0.373, 0.8632], ["N", 0.0918, 0.207, 0.2806], ["O", 0.5053, 0.0171, 0.033], ["O", 0.8043, 0.1789, 0.7124], ["O", 0.3608, 0.4864, 0.8371], ["O", 0.629, 0.8161, 0.1761], ["Nd", 0.481, 0.3755, 0.7149], ["Nd", 0.7599, 0.637, 0.1569], ["N", 0.0083, 0.9508, 0.6924], ["Hf", 0.4723, 0.749, 0.2279], ["N", 0.7615, 0.9277, 0.731], ["N", 0.2889, 0.1656, 0.1471], ["N", 0.0546, 0.4785, 0.1706], ["O", 0.0612, 0.1683, 0.5284], ["O", 0.1658, 0.3297, 0.7067], ["O", 0.9413, 0.194, 0.883], ["Nd", 0.3848, 0.8588, 0.7324], ["Hf", 0.898, 0.0352, 0.8035], ["Hf", 0.087, 0.6864, 0.8208], ["Hf", 0.8866, 0.8256, 0.6215], ["O", 0.5489, 0.5858, 0.1452], ["O", 0.3629, 0.9194, 0.1977], ["N", 0.6109, 0.1322, 0.272], ["Nd", 0.4589, 0.6262, 0.9518], ["O", 0.198, 0.9229, 0.3886], ["Hf", 0.7495, 0.466, 0.4397], ["Hf", 0.2168, 0.5925, 0.2113], ["O", 0.5167, 0.9419, 0.5894], ["O", 0.5958, 0.3774, 0.4954], ["O", 0.6392, 0.4367, 0.847], ["O", 0.0818, 0.4699, 0.5231], ["O", 0.117, 0.3106, 0.0046], ["O", 0.4385, 0.3502, 0.3294], ["O", 0.3693, 0.2471, 0.8563], ["Hf", 0.7674, 0.2904, 0.8677], ["Hf", 0.5398, 0.2063, 0.4315], ["O", 0.8823, 0.4274, 0.8297], ["O", 0.5325, 0.0016, 0.8131], ["O", 0.2146, 0.7193, 0.717], ["Hf", 0.2027, 0.0546, 0.2523], ["O", 0.3829, 0.7605, 0.5326], ["O", 0.2682, 0.9837, 0.6024], ["Nd", 0.7294, 0.9459, 0.3251], ["O", 0.8334, 0.348, 0.047], ["Hf", 0.7045, 0.2437, 0.1546], ["Nd", 0.7487, 0.5985, 0.7942], ["O", 0.3707, 0.6191, 0.3265], ["O", 0.7057, 0.1576, 0.9805], ["O", 0.6659, 0.1023, 0.5059], ["O", 0.4244, 0.2276, 0.5657], ["O", 0.654, 0.7017, 0.9478], ["Nd", 0.9738, 0.1364, 0.0669], ["N", 0.89, 0.3427, 0.4231], ["Hf", 0.0334, 0.823, 0.3177], ["O", 0.1129, 0.8096, 0.9435], ["Hf", 0.9709, 0.8261, 0.0612], ["O", 0.6001, 0.6098, 0.4329], ["O", 0.9508, 0.9881, 0.4044], ["O", 0.602, 0.2161, 0.7807], ["O", 0.3154, 0.448, 0.1211], ["O", 0.3663, 0.8182, 0.9231], ["Hf", 0.3743, 0.9381, 0.4631], ["Hf", 0.0937, 0.9861, 0.549], ["Nd", 0.6682, 0.9063, 0.954], ["Hf", 0.1912, 0.3244, 0.1727], ["O", 0.7965, 0.5037, 0.6008], ["Hf", 0.2556, 0.8416, 0.0597], ["O", 0.668, 0.3989, 0.2483], ["O", 0.3538, 0.4821, 0.5623], ["N", 0.5242, 0.2659, 0.0835], ["O", 0.1219, 0.7444, 0.1654], ["O", 0.0311, 0.8032, 0.5083], ["Hf", 0.5822, 0.7644, 0.5377], ["O", 0.7488, 0.8187, 0.4992], ["Hf", 0.511, 0.1605, 0.9227], ["N", 0.1132, 0.5264, 0.8924]]}, "run_times": ["r²SCAN and HSE06 on the channel's crystal in our DFT code (8 atoms): 8 s on 16 vCPUs (Intel Xeon).", "melt, quench and vibrations of the glass with PET-MAD, 6 runs (99 atoms): 1,152 to 2,224 s each on 4 vCPUs (AMD EPYC, Intel Xeon).", "r²SCAN relaxation of the glass in our DFT code, 6 runs (99 atoms): 257 to 959 s each on 16 vCPUs (Intel Xeon).", "levels of the glass in our DFT code, once with HSE06 and twice with dielectric-dependent PBE0, 6 runs (99 atoms): 677 to 1,333 s each on 16 vCPUs (Intel Xeon).", "melt and quench of the insulator on the channel with PET-MAD, 10 runs (270 atoms): 769 to 2,527 s each on 16 vCPUs (AMD EPYC, Intel Xeon).", "r²SCAN relaxation of the stack in our DFT code, 10 runs (366 atoms): 341 to 886 s each on 16 vCPUs (Intel Xeon)."]}